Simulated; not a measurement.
{"material": "amorphous SiO₂/largely crystalline HfO₂ with an oxide layer of 75% Ge and 25% Sc", "family": "dipole layers between amorphous silica and largely crystalline hafnia", "design": {"dopant": "Ge", "codopant": "Sc", "share": 25}, "added_cations_1e14_per_cm2": {"Ge": 5.44, "Sc": 1.81}, "method": "Learned potentials made this structure. NEP89 quenched the two films, and PET-MAD relaxed them, and then, with every mass set to 25 u, melted the middle of the stack at 5000 K, held it at 3200 K for 4.5 ps, cooled it to 1400 K in 9 ps and then to 100 K, and relaxed it. r²SCAN at 500 eV (PAW, Γ point, dipole correction) then relaxed it for up to 12 steps, towards 0.12 eV/Å. Atoms tagged 0 stayed where the potentials put them, and those tagged 2 moved as one body. The undoped stacks' and crystalline oxides' values were calculated beforehand in the DFT code, with the same PAW files. A threshold shift is the vacuum step of a blank, which is the same stack with a layer of HfO₂, less this stack's.", "check_against_measurements": "This method missed its check: for six elements, differences between mean shifts were 0.32 V off, where 0.25 was allowed and predicting no change gives 0.44. That supports a large change's direction, and not its size. The other quantities are unchecked. No measured shift was compared for Ge. Measured with Sc alone, in other stacks: −0.05 V for a whole film of its oxide, with fixed charge taken out (Adachi et al., ECS Transactions 11(4), 157, 2007).", "limits": "There is no silicon channel, gate metal or fixed charge, and the layer was put at the interface by hand. The potentials have no explicit long-range electrostatics. PET-MAD's energies favour large dipoles more than r²SCAN's do, so it probably exaggerates differences between layers. The slab's free faces can set its gap. The melt's height is fixed by an assumed volume for each oxide, which the added thickness mostly repeats.", "note": "This is one small glass. Its step scatters from glass to glass by 0.6 to 1.2 V, depending on the layer, so only the mean of many is a prediction. A state's shares are as the DFT code divides it among the atoms, and another division would give other shares.", "zero_of_the_shifts": "The blank only adds HfO₂ to HfO₂, which should shift nothing, yet its vacuum step lies 0.26 ± 0.05 V from that of the stack with no layer, for an unknown cause. So the zero of these shifts is unsure by about that much, and those from the blank were mostly more negative than the measured ones. This layer's mean shift is negative from the blank and positive from the stack with no layer, so the calculation doesn't show which way it moves a threshold.", "threshold_shift_of_all_cells_V": {"mean": -0.176, "standard_error": 0.079, "cells": 125, "mean_from_the_stack_with_no_layer": 0.093}, "r2SCAN": {"vacuum_step_hafnia_less_silica_eV": -0.547, "slab_gap_eV": 3.598, "highest_filled_state_shares": {"Si": 0.0, "O": 0.95, "Hf": 0.05, "Ge": 0.0, "Sc": 0.0}, "lowest_empty_state_shares": {"Si": 0.06, "O": 0.56, "Hf": 0.06, "Ge": 0.19, "Sc": 0.13}, "threshold_shift_V": -1.475, "largest_force_left_eV_per_angstrom": 0.081, "dopants": {"Ge": {"effective_coordination_number": 4.11, "oxygen_bond_angstrom": 1.774, "share_of_its_oxygens_on_Si": 0.43, "share_of_its_oxygens_on_Hf": 0.43}, "Sc": {"effective_coordination_number": 4.64, "oxygen_bond_angstrom": 2.081, "share_of_its_oxygens_on_Si": 0.44, "share_of_its_oxygens_on_Hf": 0.56}}, "Si_O_Si_bridges": 41, "oxygens_on_one_Si": 14, "O_O_bonds": 0}, "structure_from_the_learned_potentials": {"cell_angstrom": [10.5, 10.5, 29.0], "elements": "Si O Si O Si O Si Si O O O Si O Si O O O Si O O O O Si O Si O O O O Si O O O O O O Si Si Si Si Si O O O O O Si O O O O O O O O O Si O O O Si Si O O O Si O Si O O Si Si O O Hf Hf O O Hf O Hf O O O O Hf Hf O Hf O Hf O O Hf O O O O O Hf O Hf O O O O Hf O O O O Hf O O Hf O O Hf Hf O O Hf O Hf Hf O Hf O O O Hf O O O Hf O O O O O O Hf Hf O O Ge O Ge O O O O O O O Sc Ge O Ge Sc O Ge O Ge O O O", "tags": "01010000111111011111110110011001001011101000011110000010000101001101001012122112212112211222111221112121111122121111221112221212122122122212122211111111111111111111111", "positions_angstrom": [[3.743, 9.258, 7.294], [3.028, 3.148, 10.312], [0.996, 9.025, 6.452], [4.588, 1.206, 10.969], [5.669, 6.847, 7.46], [3.729, 0.395, 7.507], [1.188, 6.043, 6.133], [9.689, 3.949, 5.902], [8.071, 2.904, 15.274], [3.131, 7.47, 12.316], [7.778, 3.595, 12.532], [8.692, 1.67, 9.318], [1.821, 6.742, 9.85], [2.052, 2.897, 11.585], [6.398, 7.084, 8.885], [8.155, 7.846, 13.546], [10.278, 4.096, 13.825], [8.381, 1.45, 15.914], [0.2, 4.756, 10.027], [9.08, 0.963, 10.71], [7.979, 0.318, 14.777], [3.04, 2.338, 12.777], [3.985, 4.706, 6.254], [10.338, 1.072, 13.479], [4.225, 1.247, 12.547], [5.349, 4.508, 5.329], [6.988, 3.467, 7.162], [8.308, 3.183, 9.884], [3.697, 10.273, 13.011], [10.188, 5.199, 8.567], [9.614, 4.097, 7.529], [1.296, 9.031, 13.481], [8.946, 6.193, 8.852], [3.477, 3.138, 6.493], [1.709, 4.489, 11.948], [4.702, 2.614, 8.575], [7.068, 6.953, 14.417], [8.191, 8.806, 12.186], [4.56, 2.624, 10.15], [4.295, 1.884, 7.19], [7.334, 3.901, 10.987], [2.595, 9.152, 6.145], [4.532, 5.652, 7.505], [8.241, 4.316, 5.196], [0.747, 9.041, 8.063], [0.895, 1.772, 11.312], [1.14, 5.71, 10.961], [8.022, 7.98, 10.789], [9.593, 9.624, 12.15], [8.18, 1.117, 6.158], [0.695, 7.567, 5.786], [9.844, 1.242, 8.167], [0.072, 10.287, 5.964], [0.232, 5.026, 5.315], [1.513, 9.034, 10.775], [2.716, 5.594, 5.729], [6.854, 4.629, 6.011], [5.634, 1.477, 6.378], [7.288, 1.22, 8.569], [5.77, 3.493, 10.786], [9.772, 1.103, 6.516], [10.168, 0.735, 11.916], [5.046, 8.304, 6.957], [3.22, 8.6, 8.687], [7.391, 5.496, 10.802], [7.706, 6.716, 9.795], [6.85, 6.189, 6.521], [1.747, 8.329, 9.301], [0.929, 5.877, 7.744], [10.278, 2.436, 5.718], [1.597, 8.152, 12.19], [7.044, 1.832, 7.073], [9.409, 4.93, 20.123], [3.041, 3.142, 21.791], [1.417, 4.694, 14.8], [1.792, 6.633, 23.377], [5.895, 4.888, 23.801], [4.742, 6.522, 18.384], [7.22, 0.027, 18.836], [0.645, 4.884, 23.804], [1.792, 3.136, 23.377], [4.067, 3.569, 18.013], [8.29, 3.135, 21.792], [0.14, 4.832, 16.416], [9.962, 1.137, 16.254], [9.704, 8.384, 22.273], [7.042, 3.136, 23.378], [1.318, 2.906, 18.545], [2.931, 3.237, 19.703], [0.648, 8.384, 23.798], [4.454, 8.388, 22.273], [5.569, 10.137, 21.988], [0.935, 6.666, 14.903], [8.124, 3.119, 19.744], [3.359, 8.476, 17.747], [0.647, 1.386, 23.8], [8.289, 6.639, 21.791], [9.601, 1.678, 20.142], [9.535, 8.05, 20.13], [3.29, 9.955, 19.504], [3.088, 4.889, 23.75], [2.051, 7.65, 16.353], [0.318, 6.632, 21.988], [5.765, 6.688, 13.48], [1.808, 8.49, 19.998], [2.295, 10.004, 15.678], [5.47, 8.188, 17.471], [9.234, 10.139, 18.507], [0.32, 3.136, 21.987], [3.038, 10.135, 21.79], [4.309, 8.35, 20.216], [9.705, 4.884, 22.274], [8.07, 5.632, 14.727], [6.933, 4.83, 19.172], [0.238, 8.75, 18.692], [5.526, 4.788, 16.544], [8.339, 1.389, 23.749], [1.791, 10.134, 23.375], [8.151, 6.688, 19.625], [4.346, 4.792, 20.124], [2.788, 5.724, 16.534], [9.705, 1.386, 22.274], [5.896, 1.386, 23.803], [7.04, 6.637, 23.376], [10.416, 1.418, 18.318], [3.089, 8.386, 23.748], [2.915, 6.823, 19.613], [3.089, 1.388, 23.743], [3.721, 7.907, 14.959], [8.336, 4.887, 23.746], [4.454, 4.887, 22.274], [1.812, 5.046, 19.761], [8.34, 8.387, 23.75], [8.289, 10.138, 21.792], [0.217, 4.803, 18.459], [5.568, 3.136, 21.989], [3.039, 6.636, 21.791], [5.897, 8.389, 23.8], [6.816, 1.654, 19.8], [0.316, 10.135, 21.988], [0.136, 8.545, 16.502], [4.457, 1.386, 22.272], [7.043, 10.136, 23.378], [5.568, 6.638, 21.986], [7.466, 1.147, 17.204], [8.576, 4.005, 14.03], [1.404, 0.022, 18.608], [5.322, 4.846, 18.458], [6.727, 7.587, 15.871], [2.658, 3.253, 15.59], [0.597, 6.829, 12.022], [9.3, 3.225, 18.125], [6.874, 9.771, 12.476], [3.443, 5.174, 14.102], [9.188, 6.386, 17.947], [9.685, 6.57, 16.007], [3.847, 4.316, 16.269], [5.561, 1.552, 13.445], [4.012, 6.706, 13.618], [0.381, 10.214, 14.831], [7.029, 8.178, 18.778], [3.649, 9.705, 14.653], [5.334, 9.956, 15.181], [6.468, 0.131, 13.953], [3.747, 1.38, 20.039], [1.231, 6.898, 18.154], [5.312, 10.034, 18.29]]}, "structure_after_r2SCAN": {"cell_angstrom": [10.5, 10.5, 29.0], "elements": "Si O Si O Si O Si Si O O O Si O Si O O O Si O O O O Si O Si O O O O Si O O O O O O Si Si Si Si Si O O O O O Si O O O O O O O O O Si O O O Si Si O O O Si O Si O O Si Si O O Hf Hf O O Hf O Hf O O O O Hf Hf O Hf O Hf O O Hf O O O O O Hf O Hf O O O O Hf O O O O Hf O O Hf O O Hf Hf O O Hf O Hf Hf O Hf O O O Hf O O O Hf O O O O O O Hf Hf O O Ge O Ge O O O O O O O Sc Ge O Ge Sc O Ge O Ge O O O", "tags": "01010000111111011111110110011001001011101000011110000010000101001101001012122112212112211222111221112121111122121111221112221212122122122212122211111111111111111111111", "positions_angstrom": [[3.743, 9.258, 7.294], [3.017, 3.218, 10.28], [0.996, 9.025, 6.452], [4.61, 1.251, 10.882], [5.669, 6.847, 7.46], [3.729, 0.395, 7.507], [1.188, 6.043, 6.133], [9.689, 3.949, 5.902], [8.006, 2.925, 15.138], [3.102, 7.404, 12.164], [7.707, 3.531, 12.442], [8.68, 1.703, 9.297], [1.818, 6.739, 9.815], [2.028, 2.893, 11.525], [6.398, 7.084, 8.885], [8.219, 7.854, 13.435], [10.208, 4.099, 13.597], [8.359, 1.479, 15.762], [0.215, 4.74, 10.015], [9.029, 1.016, 10.698], [7.975, 0.333, 14.642], [3.002, 2.267, 12.686], [3.985, 4.706, 6.254], [10.368, 1.13, 13.381], [4.226, 1.223, 12.448], [5.349, 4.508, 5.329], [6.988, 3.467, 7.162], [8.281, 3.228, 9.811], [3.788, 10.202, 12.82], [10.188, 5.199, 8.567], [9.614, 4.097, 7.529], [1.373, 9.048, 13.416], [8.946, 6.193, 8.852], [3.477, 3.138, 6.493], [1.702, 4.494, 11.949], [4.702, 2.614, 8.575], [7.071, 6.97, 14.243], [8.231, 8.842, 12.106], [4.546, 2.69, 10.131], [4.295, 1.884, 7.19], [7.31, 3.933, 10.926], [2.595, 9.152, 6.145], [4.532, 5.652, 7.505], [8.241, 4.316, 5.196], [0.747, 9.041, 8.063], [0.88, 1.787, 11.181], [1.137, 5.72, 10.937], [8.064, 8.026, 10.708], [9.633, 9.655, 12.064], [8.18, 1.117, 6.158], [0.695, 7.567, 5.786], [9.844, 1.242, 8.167], [0.072, 10.287, 5.964], [0.232, 5.026, 5.315], [1.502, 9.048, 10.733], [2.716, 5.594, 5.729], [6.854, 4.629, 6.011], [5.634, 1.477, 6.378], [7.288, 1.22, 8.569], [5.731, 3.599, 10.725], [9.772, 1.103, 6.516], [10.166, 0.771, 11.843], [5.046, 8.304, 6.957], [3.22, 8.6, 8.687], [7.418, 5.534, 10.812], [7.716, 6.736, 9.784], [6.85, 6.189, 6.521], [1.744, 8.33, 9.287], [0.929, 5.877, 7.744], [10.278, 2.436, 5.718], [1.593, 8.148, 12.132], [7.044, 1.832, 7.073], [9.376, 5.042, 19.8], [3.008, 3.272, 21.46], [1.364, 4.706, 14.552], [1.759, 6.764, 23.047], [5.862, 5.018, 23.471], [4.711, 6.645, 18.008], [7.227, 0.101, 18.719], [0.612, 5.014, 23.473], [1.76, 3.266, 23.047], [4.077, 3.668, 17.678], [8.257, 3.265, 21.461], [0.074, 4.905, 16.125], [9.949, 1.201, 16.054], [9.671, 8.514, 21.943], [7.009, 3.266, 23.047], [1.306, 3.008, 18.255], [2.94, 3.357, 19.367], [0.615, 8.514, 23.467], [4.422, 8.518, 21.942], [5.536, 10.268, 21.657], [0.95, 6.688, 14.626], [8.063, 3.243, 19.423], [3.347, 8.614, 17.418], [0.614, 1.516, 23.47], [8.256, 6.769, 21.46], [9.54, 1.79, 19.85], [9.522, 8.144, 19.819], [3.276, 10.079, 19.183], [3.055, 5.02, 23.419], [2.059, 7.633, 16.11], [0.285, 6.762, 21.657], [5.804, 6.755, 13.247], [1.799, 8.581, 19.686], [2.367, 10.228, 15.483], [5.456, 8.359, 17.206], [9.239, 10.226, 18.269], [0.287, 3.266, 21.656], [3.006, 10.265, 21.459], [4.297, 8.45, 19.88], [9.672, 5.014, 21.944], [8.037, 5.636, 14.538], [6.905, 4.958, 18.818], [0.234, 8.843, 18.401], [5.51, 4.89, 16.181], [8.306, 1.52, 23.418], [1.758, 10.264, 23.044], [8.136, 6.794, 19.31], [4.322, 4.952, 19.781], [2.725, 5.715, 16.278], [9.672, 1.517, 21.943], [5.864, 1.516, 23.472], [7.008, 6.767, 23.046], [10.41, 1.517, 18.079], [3.056, 8.516, 23.417], [2.92, 6.911, 19.322], [3.056, 1.518, 23.412], [3.74, 7.925, 14.757], [8.303, 5.017, 23.415], [4.422, 5.018, 21.944], [1.789, 5.143, 19.459], [8.307, 8.517, 23.419], [8.256, 10.268, 21.461], [0.2, 4.887, 18.168], [5.535, 3.267, 21.658], [3.006, 6.767, 21.46], [5.864, 8.519, 23.47], [6.773, 1.776, 19.579], [0.283, 10.265, 21.657], [0.173, 8.632, 16.198], [4.424, 1.516, 21.941], [7.01, 10.267, 23.048], [5.535, 6.768, 21.656], [7.463, 1.195, 17.056], [8.529, 4.004, 13.899], [1.394, 0.126, 18.314], [5.296, 4.975, 18.082], [6.738, 7.632, 15.669], [2.612, 3.284, 15.307], [0.556, 6.851, 11.95], [9.281, 3.313, 17.834], [6.894, 9.773, 12.38], [3.54, 5.166, 13.935], [9.194, 6.529, 17.638], [9.67, 6.676, 15.705], [3.845, 4.374, 15.891], [5.53, 1.547, 13.375], [4.066, 6.716, 13.441], [0.462, 10.299, 14.751], [7.012, 8.294, 18.519], [3.659, 9.724, 14.49], [5.336, 9.936, 15.075], [6.462, 0.132, 13.85], [3.718, 1.504, 19.722], [1.227, 6.976, 17.863], [5.312, 10.172, 18.092]]}, "run_times": ["melt and quench of 2 cells with the learned potential PET-MAD, 64 runs (167 atoms): 2,068 to 11,118 s each on 4 vCPUs (AMD EPYC, Intel Xeon).", "r²SCAN relaxation, 128 runs (167 atoms): 99 to 1,210 s each on 16 vCPUs (AMD EPYC, Intel Xeon).", "HSE06 single point, 4 runs (167 atoms): 429 to 736 s each on 16 vCPUs (AMD EPYC)."]}